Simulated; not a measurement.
{"formula": "NiGa2O4", "space_group": "Imma", "property": "orbital make-up of the electronic states", "method": {"name": "r²SCAN+U (U = 2.4 eV on Ni), with Löwdin's projections of the states", "program": "our DFT code", "known_error": "In our tests on eleven compounds of Cr to Ni, VASP's U, which acts on other orbitals than our DFT code's, gave the d states 1 to 9 points more of the valence edge, in one made the lowest empty state another band's, and moved the d states' centre up by up to 0.4 eV and the anion's p down by up to 0.6 in the five where those were compared, while another choice of orbitals often changes a share by 10 to 60% of itself."}, "notes": ["Our DFT code projects the states on free atoms' orbitals, made orthogonal by Löwdin's method, and our own script averages over energy, so counts and shares are approximate.", "A shell's centre is the mean energy of the middle 80% of its filled states, over all its element's atoms, and its marks are the means around their 10% and 90% points. Its count includes its share of the bonds, so a formally empty shell has one too.", "What a shell has below the lowest energy that is counted, as in the 2s bands of N, O and F, is left out, so its count can be short.", "Energies are from the valence-band top, and states are counted down to −12 eV, or −17 for Ga 4s. A shell may have gaps between its marks, so its centre is a mean and needn't be a level. Weight in a distant band can pull a mark far out, and the centre too.", "The U lowers the filled states of the shell that it acts on and raises the empty ones, so these figures depend on its size.", "The shares of the highest filled and the lowest empty state are means over any states that are degenerate with them. Those within 0.3 eV can differ, since a flatter band nearby can outweigh that state.", "The remaining notes are on the crystal's structure and ground state.", "In our tests on oxides of divalent Mn or Ni, the gap in r²SCAN with a U was mostly too narrow, by up to 1.8 eV.", "r²SCAN+U can choose the wrong magnetic order, or give one to a crystal that really has none."], "caution": "Some of these results are doubtful; see the notes after them.", "structure": {"cell": {"a": 5.79, "b": 5.909, "c": 8.256}, "sites": [["Ni", "4c", 0.25, 0.25, 0.25], ["Ga", "4a", 0, 0, 0], ["Ga", "4e", 0, 0.25, 0.6328], ["O", "8h", 0, 0.0066, 0.2369], ["O", "8i", 0.2352, 0.25, 0.0005]], "relaxed_in": "r²SCAN+U (U = 2.4 eV on Ni)", "starting_structure": "a calculated one from the Materials Project"}, "values": {"filled_shells": {"Ni 3d": {"electrons_per_atom": 8.2, "centre_eV": -2.58, "lower_mark_eV": -5.4, "upper_mark_eV": -0.9}, "Ga 4s": {"electrons_per_atom": 0.5, "centre_eV": -6.7, "lower_mark_eV": -8.1, "upper_mark_eV": -3.9}, "Ga 4p": {"electrons_per_atom": 0.7, "centre_eV": -4.69, "lower_mark_eV": -6.7, "upper_mark_eV": -2.5}, "O 2p": {"electrons_per_atom": 5.0, "centre_eV": -3.57, "lower_mark_eV": -6.5, "upper_mark_eV": -1.3}}, "shares_within_0.3_eV_of_the_valence_band_top_percent": {"O 2p": 72, "Ni 3d": 26, "Ga 4p": 1, "the rest": 1}, "shares_within_0.3_eV_of_the_conduction_band_bottom_percent": {"Ga 4s": 47, "O 2p": 6, "Ga 4p": 5, "the rest": 42}, "shares_of_the_highest_filled_state_percent": {"O 2p": 74, "Ni 3d": 25, "the rest": 1}, "shares_of_the_lowest_empty_state_percent": {"Ga 4s": 51, "O 2p": 2, "Ga 4p": 2, "the rest": 45}}, "ground_state": {"method": "r²SCAN+U", "program": "our DFT code", "energy_above_hull_meV_per_atom": 6, "magnetic_order": "antiferromagnetic"}, "notes_on_the_results": {"notes": ["The rest of the states lies in shells that aren't named, such as most elements' outer s, or in no orbital, as between the atoms. At the conduction-band bottom it is so large that the named shells are a poor description. Most metals' empty p shells aren't projected on, so their neighbours' counts and shares take in part of that weight.", "The remaining notes are on the crystal's structure and ground state.", "The crystal lies 6 meV per atom above another structure of this formula, one from OQMD in space group P4_122."]}, "run_times": {"this_property": ["Our DFT code, r²SCAN+U single point with density of states (28 atoms, 75 k-points, 700-point k-mesh for the density of states, spin-polarised): 95 s on 16 vCPUs (AMD EPYC)."]}}